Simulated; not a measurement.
{"series": "Permittivity and gap: anatase TiO₂ with 1 Hf for Ti in 8 formula units, as a (hkl) film at +2% biaxial strain", "what_changes": "the film's plane", "about": "These values are gathered from the members' own records, and the series may have further members that aren't given here. A pair of members is compared in the methods that have both. The methods disagree on it if two put it in opposite orders, each by more than any stated margin, and it's otherwise too close to tell if one is within that margin. Signs are counted likewise. A percentage is null where the mean size is within the margin. Agreement between methods doesn't show that they're right.", "quantities": [{"quantity": "1000 over the static permittivity normal to the film", "methods_and_checks": ["DFT in VASP at 0 K, in small ordered cells, from structures that the learned potential PET-MAD proposed. Each functional has its own relaxations. A ferroelectric cell's permittivity is that of one frozen domain. So a dopant or strain that makes it more polar can lower it here, and yet raise it at room temperature, by bringing the Curie point nearer. No such permittivity has a check against measurements. Of the checks against measurements that bear on such cells, r²SCAN+rVV10 passed 1 and missed 4, as the members' records say. It missed the check of changes with doping and alloying. A doped cell is one arrangement in one shape of cell, either of which can decide the sign of a change."], "members": [{"member": "(001)", "note": "By formal charges, its ions' shifts give a polarisation in µC/cm² of 1.9 in r²SCAN+rVV10, 2.3 in PBEsol and 1.9 in the LDA. Its own record lists a doubt.", "r²SCAN+rVV10": 31.8, "PBEsol": 29.0, "LDA": 34.2}, {"member": "(101)", "note": "By formal charges, its ions' shifts give a polarisation in µC/cm² of 1.8 in r²SCAN+rVV10, 2.2 in PBEsol and 1.2 in the LDA. Its own record lists a doubt.", "r²SCAN+rVV10": 19.3, "PBEsol": 17.7, "LDA": 22.2}], "agreement": {"margin": 0.4, "all methods": {"on_each_member's_sign": {"agree": 2, "disagree": 0}, "on_each_pair's_order": {"agree": 1, "disagree": 0}}, "PBEsol against r²SCAN+rVV10": {"on_each_member's_sign": {"agree": 2, "disagree": 0}, "on_each_pair's_order": {"agree": 1, "disagree": 0}, "mean_difference": -2.2, "mean_absolute_difference_as_percent_of_the_mean_size": 8.6, "mean_absolute_difference_in_changes_between_members_as_percent_of_their_mean_size": 9.6}, "LDA against r²SCAN+rVV10": {"on_each_member's_sign": {"agree": 2, "disagree": 0}, "on_each_pair's_order": {"agree": 1, "disagree": 0}, "mean_difference": 2.65, "mean_absolute_difference_as_percent_of_the_mean_size": 10.4, "mean_absolute_difference_in_changes_between_members_as_percent_of_their_mean_size": 4.0}}}, {"quantity": "1000 over the mean static permittivity", "methods_and_checks": ["DFT in VASP at 0 K, in small ordered cells, from structures that the learned potential PET-MAD proposed. Each functional has its own relaxations. A ferroelectric cell's permittivity is that of one frozen domain. So a dopant or strain that makes it more polar can lower it here, and yet raise it at room temperature, by bringing the Curie point nearer. No such permittivity has a check against measurements. Of the checks against measurements that bear on such cells, r²SCAN+rVV10 passed 1 and missed 4, as the members' records say. It missed the check of changes with doping and alloying. A doped cell is one arrangement in one shape of cell, either of which can decide the sign of a change."], "members": [{"member": "(001)", "note": "By formal charges, its ions' shifts give a polarisation in µC/cm² of 1.9 in r²SCAN+rVV10, 2.3 in PBEsol and 1.9 in the LDA. Its own record lists a doubt.", "r²SCAN+rVV10": 14.8, "PBEsol": 13.2, "LDA": 14.0}, {"member": "(101)", "note": "By formal charges, its ions' shifts give a polarisation in µC/cm² of 1.8 in r²SCAN+rVV10, 2.2 in PBEsol and 1.2 in the LDA. Its own record lists a doubt.", "r²SCAN+rVV10": 16.1, "PBEsol": 15.0, "LDA": 7.6}], "agreement": {"margin": 0.4, "all methods": {"on_each_member's_sign": {"agree": 2, "disagree": 0}, "on_each_pair's_order": {"agree": 0, "disagree": 1}}, "PBEsol against r²SCAN+rVV10": {"on_each_member's_sign": {"agree": 2, "disagree": 0}, "on_each_pair's_order": {"agree": 1, "disagree": 0}, "mean_difference": -1.35, "mean_absolute_difference_as_percent_of_the_mean_size": 8.7, "mean_absolute_difference_in_changes_between_members_as_percent_of_their_mean_size": 38.5}, "LDA against r²SCAN+rVV10": {"on_each_member's_sign": {"agree": 2, "disagree": 0}, "on_each_pair's_order": {"agree": 0, "disagree": 1}, "mean_difference": -4.65, "mean_absolute_difference_as_percent_of_the_mean_size": 30.1, "mean_absolute_difference_in_changes_between_members_as_percent_of_their_mean_size": 592.3}}}, {"quantity": "the permittivity between fields of ±1 MV/cm normal to the film", "methods_and_checks": ["DFT in VASP at 0 K, in small ordered cells, from structures that the learned potential PET-MAD proposed. Each functional has its own relaxations. Of the checks against measurements that bear on such cells, r²SCAN+rVV10 passed none and missed 1, as the members' records say. A doped cell is one arrangement in one shape of cell, either of which can decide the sign of a change."], "members": [{"member": "(001)", "note": "Its own record lists a doubt.", "r²SCAN+rVV10": 31.5, "PBEsol": 34.7, "LDA": 29.2}, {"member": "(101)", "note": "Its own record lists a doubt.", "r²SCAN+rVV10": 51.0, "PBEsol": 55.1, "LDA": 44.8}], "agreement": {"margin": 1.3, "all methods": {"on_each_member's_sign": {"agree": 2, "disagree": 0}, "on_each_pair's_order": {"agree": 1, "disagree": 0}}, "PBEsol against r²SCAN+rVV10": {"on_each_member's_sign": {"agree": 2, "disagree": 0}, "on_each_pair's_order": {"agree": 1, "disagree": 0}, "mean_difference": 3.65, "mean_absolute_difference_as_percent_of_the_mean_size": 8.8, "mean_absolute_difference_in_changes_between_members_as_percent_of_their_mean_size": 4.6}, "LDA against r²SCAN+rVV10": {"on_each_member's_sign": {"agree": 2, "disagree": 0}, "on_each_pair's_order": {"agree": 1, "disagree": 0}, "mean_difference": -4.25, "mean_absolute_difference_as_percent_of_the_mean_size": 10.3, "mean_absolute_difference_in_changes_between_members_as_percent_of_their_mean_size": 20.0}}}, {"quantity": "the gap, in eV", "methods_and_checks": ["DFT in VASP at 0 K, in small ordered cells, from structures that the learned potential PET-MAD proposed. Each functional has its own relaxations, but for the hybrids and any G₀W₀, which are on the r²SCAN+rVV10 structures. Of the checks against measurements that bear on such cells, HSE06 passed 1 and missed none, as the members' records say. A doped cell is one arrangement in one shape of cell, either of which can decide the sign of a change."], "members": [{"member": "(001)", "note": "Its own record lists a doubt.", "r²SCAN+rVV10": 2.48, "PBEsol": 2.11, "LDA": 1.99, "HSE06": 3.63, "dielectric-dependent hybrid": 3.54}, {"member": "(101)", "note": "Its own record lists a doubt.", "r²SCAN+rVV10": 2.59, "PBEsol": 2.22, "LDA": 2.17, "HSE06": 3.74, "dielectric-dependent hybrid": 3.64}], "agreement": {"margin": 0.02, "all methods": {"on_each_member's_sign": {"agree": 2, "disagree": 0}, "on_each_pair's_order": {"agree": 1, "disagree": 0}}, "PBEsol against r²SCAN+rVV10": {"on_each_member's_sign": {"agree": 2, "disagree": 0}, "on_each_pair's_order": {"agree": 1, "disagree": 0}, "mean_difference": -0.37, "mean_absolute_difference_as_percent_of_the_mean_size": 14.6, "mean_absolute_difference_in_changes_between_members_as_percent_of_their_mean_size": 0.0}, "LDA against r²SCAN+rVV10": {"on_each_member's_sign": {"agree": 2, "disagree": 0}, "on_each_pair's_order": {"agree": 1, "disagree": 0}, "mean_difference": -0.455, "mean_absolute_difference_as_percent_of_the_mean_size": 17.9, "mean_absolute_difference_in_changes_between_members_as_percent_of_their_mean_size": 63.6}, "HSE06 against r²SCAN+rVV10": {"on_each_member's_sign": {"agree": 2, "disagree": 0}, "on_each_pair's_order": {"agree": 1, "disagree": 0}, "mean_difference": 1.15, "mean_absolute_difference_as_percent_of_the_mean_size": 45.4, "mean_absolute_difference_in_changes_between_members_as_percent_of_their_mean_size": 0.0}, "dielectric-dependent hybrid against r²SCAN+rVV10": {"on_each_member's_sign": {"agree": 2, "disagree": 0}, "on_each_pair's_order": {"agree": 1, "disagree": 0}, "mean_difference": 1.06, "mean_absolute_difference_as_percent_of_the_mean_size": 41.6, "mean_absolute_difference_in_changes_between_members_as_percent_of_their_mean_size": 9.1}}}]}